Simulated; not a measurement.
{"material": "amorphous SiO₂/largely crystalline HfO₂ with an oxide layer of 75% Ti and 25% C", "family": "dipole layers between amorphous silica and largely crystalline hafnia", "design": {"dopant": "Ti", "codopant": "C", "share": 25}, "added_cations_1e14_per_cm2": {"C": 1.81, "Ti": 5.44}, "method": "Learned potentials made this structure. NEP89 quenched the two films, and PET-MAD relaxed them, and then, with every mass set to 25 u, melted the middle of the stack at 5000 K, held it at 3200 K for 4.5 ps, cooled it to 1400 K in 9 ps and then to 100 K, and relaxed it. r²SCAN at 500 eV (PAW, Γ point, dipole correction) then relaxed it for up to 12 steps, towards 0.12 eV/Å. Atoms tagged 0 stayed where the potentials put them, and those tagged 2 moved as one body. The undoped stacks' and crystalline oxides' values were calculated beforehand in the DFT code, with the same PAW files. A threshold shift is the vacuum step of a blank, which is the same stack with a layer of HfO₂, less this stack's. In trials with C alone, no chain of bonds joined the silica to the hafnia in 12 of 16 cells. The shift of such a cell is that of two separate faces with the oxide between them, and not of a bonded gate stack. About half of the carbon was free CO₂.", "check_against_measurements": "This method missed its check: for six elements, differences between mean shifts were 0.32 V off, where 0.25 was allowed and predicting no change gives 0.44. That supports a large change's direction, and not its size. The other quantities are unchecked. No measured shift was compared for C. Measured with Ti alone, in other stacks: about +0.25 V for 1 nm of its oxide (Maeng et al., Applied Physics Letters 96, 082905, 2010).", "limits": "There is no silicon channel, gate metal or fixed charge, and the layer was put at the interface by hand. The potentials have no explicit long-range electrostatics. PET-MAD's energies favour large dipoles more than r²SCAN's do, so it probably exaggerates differences between layers. The slab's free faces can set its gap. The melt's height is fixed by an assumed volume for each oxide, which the added thickness mostly repeats.", "note": "This is one small glass. Its step scatters from glass to glass by 0.6 to 1.2 V, depending on the layer, so only the mean of many is a prediction. A state's shares are as the DFT code divides it among the atoms, and another division would give other shares.", "zero_of_the_shifts": "The blank only adds HfO₂ to HfO₂, which should shift nothing, yet its vacuum step lies 0.26 ± 0.05 V from that of the stack with no layer, for an unknown cause. So the zero of these shifts is unsure by about that much, and those from the blank were mostly more negative than the measured ones. This layer's mean shift is negative from the blank and positive from the stack with no layer, so the calculation doesn't show which way it moves a threshold.", "threshold_shift_of_all_cells_V": {"mean": -0.143, "standard_error": 0.059, "cells": 124, "mean_from_the_stack_with_no_layer": 0.131}, "r2SCAN": {"vacuum_step_hafnia_less_silica_eV": -1.558, "slab_gap_eV": 3.104, "highest_filled_state_shares": {"Si": 0.0, "O": 0.95, "Hf": 0.05, "Ti": 0.0, "C": 0.0}, "lowest_empty_state_shares": {"Si": 0.0, "O": 0.2, "Hf": 0.03, "Ti": 0.77, "C": 0.0}, "threshold_shift_V": 0.165, "largest_force_left_eV_per_angstrom": 0.949, "dopants": {"C": {"effective_coordination_number": 2.0, "oxygen_bond_angstrom": 1.162, "share_of_its_oxygens_on_Si": 0.0, "share_of_its_oxygens_on_Hf": 0.0}, "Ti": {"effective_coordination_number": 4.22, "oxygen_bond_angstrom": 1.863, "share_of_its_oxygens_on_Si": 0.33, "share_of_its_oxygens_on_Hf": 0.75}}, "Si_O_Si_bridges": 42, "oxygens_on_one_Si": 12, "O_O_bonds": 0}, "structure_from_the_learned_potentials": {"cell_angstrom": [10.5, 10.5, 29.0], "elements": "Si O O O O O O O O O Si Si O Si O O O O O Si O O Si Si Si O O Si O O O O O Si Si Si Si O O O Si O Si O O Si O Si O O O O O O O Si Si O O Si O Si Si O O Si O O O O O Si Hf Hf O Hf Hf O O O Hf O Hf O O O O O O O O O O O Hf Hf O O O O O O O O O O O Hf O O O Hf O Hf Hf O Hf O O Hf O Hf Hf O O Hf O O Hf O O Hf Hf O Hf O O O Hf O Hf O O Hf Ti C O O O O O Ti Ti O O O O Ti O C O O O Ti O Ti O O", "tags": "010010000000111110100001100110100011110101010110101010110010011000011110111212122212222222211122112221121221121212111212122211122111212111121221111111111111111111111111", "positions_angstrom": [[1.001, 0.464, 6.271], [0.823, 9.427, 10.275], [0.733, 9.462, 5.644], [10.414, 1.648, 5.93], [2.193, 9.261, 12.788], [9.079, 9.995, 8.608], [3.467, 5.588, 7.483], [7.79, 6.24, 5.283], [2.524, 7.428, 5.658], [0.857, 7.606, 7.596], [3.625, 1.691, 6.735], [9.263, 5.832, 5.866], [6.601, 1.869, 12.641], [4.555, 8.347, 10.7], [8.794, 3.181, 12.089], [9.27, 5.745, 12.012], [6.768, 4.789, 12.188], [1.061, 4.887, 7.833], [7.243, 9.468, 13.184], [0.24, 6.236, 8.226], [2.949, 3.075, 7.221], [9.174, 3.035, 7.963], [0.988, 7.881, 5.994], [8.245, 4.623, 11.537], [1.055, 1.851, 11.431], [4.939, 6.402, 5.335], [7.831, 2.153, 5.905], [9.03, 9.656, 16.549], [10.339, 6.559, 9.757], [4.55, 7.909, 7.415], [4.89, 2.058, 9.935], [6.599, 3.22, 7.963], [0.977, 0.293, 7.877], [2.572, 4.368, 8.096], [7.94, 1.878, 11.624], [0.1, 10.49, 9.23], [10.054, 6.952, 11.309], [7.327, 9.169, 10.481], [10.41, 6.859, 5.273], [4.681, 8.205, 12.344], [3.802, 6.824, 6.45], [7.678, 2.191, 10.063], [9.294, 2.764, 6.339], [8.113, 4.676, 9.894], [5.089, 1.95, 6.067], [8.119, 9.429, 11.865], [2.97, 3.998, 9.624], [7.906, 3.385, 8.94], [0.898, 1.106, 12.926], [3.947, 0.714, 7.968], [4.648, 9.912, 10.248], [9.305, 6.053, 7.49], [0.104, 1.348, 10.186], [6.349, 5.993, 7.445], [8.708, 0.47, 11.798], [3.629, 2.843, 10.585], [7.565, 9.588, 8.939], [6.233, 4.165, 5.508], [1.014, 7.236, 11.894], [6.339, 5.727, 5.838], [6.504, 0.295, 8.713], [4.992, 0.601, 9.208], [1.762, 8.566, 11.334], [2.498, 0.951, 5.823], [7.126, 8.416, 7.92], [6.422, 2.822, 6.376], [9.533, 4.225, 5.613], [4.312, 5.272, 17.156], [5.472, 7.365, 9.748], [2.565, 1.648, 10.864], [2.988, 8.002, 10.451], [5.906, 7.376, 8.15], [1.977, 1.886, 18.87], [8.805, 3.761, 19.431], [9.067, 8.75, 17.912], [8.849, 6.996, 23.298], [5.306, 5.106, 19.061], [1.845, 8.251, 21.714], [3.54, 9.202, 20.108], [1.848, 0.276, 21.908], [3.598, 9.663, 22.197], [5.347, 8.251, 21.716], [1.063, 3.044, 14.032], [0.101, 5.847, 23.722], [3.597, 3.04, 23.669], [8.848, 5.524, 21.912], [0.098, 8.286, 23.67], [5.346, 3.0, 21.712], [7.094, 3.039, 23.668], [7.097, 8.289, 23.673], [3.599, 0.6, 23.722], [5.292, 1.508, 15.741], [5.445, 7.034, 18.798], [5.3, 3.232, 18.154], [3.598, 4.411, 22.197], [0.098, 9.661, 22.2], [5.327, 0.344, 18.508], [10.461, 9.535, 20.108], [0.098, 3.038, 23.667], [7.097, 0.599, 23.727], [1.848, 3.001, 21.712], [3.102, 1.764, 17.14], [6.81, 6.304, 16.5], [3.598, 5.849, 23.725], [1.844, 10.206, 18.417], [8.847, 8.251, 21.716], [5.35, 0.275, 21.908], [1.728, 5.408, 19.386], [2.719, 3.442, 14.966], [5.347, 5.525, 21.909], [3.614, 4.936, 20.068], [7.097, 9.662, 22.202], [3.56, 1.824, 19.971], [1.849, 6.996, 23.296], [4.249, 3.33, 16.207], [8.512, 5.871, 19.122], [6.737, 0.336, 14.564], [8.847, 0.275, 21.913], [1.823, 3.821, 18.269], [5.348, 1.746, 23.296], [7.634, 1.742, 19.622], [8.848, 1.747, 23.297], [5.347, 6.996, 23.298], [7.096, 5.85, 23.722], [4.939, 9.773, 14.697], [5.393, 8.961, 19.346], [0.59, 1.447, 15.387], [0.098, 0.599, 23.723], [1.849, 1.748, 23.296], [10.43, 1.844, 19.459], [8.825, 3.368, 17.528], [5.538, 1.99, 19.664], [7.096, 4.412, 22.197], [0.077, 4.513, 20.128], [0.099, 4.412, 22.197], [8.088, 1.734, 15.036], [7.319, 9.35, 19.995], [2.562, 7.19, 18.273], [9.094, 0.43, 19.288], [1.85, 5.526, 21.906], [9.098, 7.625, 19.605], [3.594, 8.29, 23.668], [8.847, 3.0, 21.714], [4.107, 0.128, 16.586], [1.786, 8.782, 19.466], [7.549, 6.182, 15.613], [2.541, 9.992, 15.295], [4.622, 8.804, 17.356], [6.836, 4.195, 20.065], [0.53, 7.147, 19.572], [5.438, 3.931, 14.642], [5.675, 3.559, 12.948], [3.942, 7.106, 17.034], [8.286, 6.071, 14.733], [10.162, 9.412, 15.379], [1.078, 5.818, 14.418], [7.544, 9.661, 15.938], [0.978, 10.4, 14.516], [0.255, 6.265, 16.537], [0.642, 6.022, 15.473], [4.14, 3.511, 11.976], [0.998, 3.361, 12.016], [9.298, 0.632, 17.259], [9.357, 2.389, 16.081], [9.264, 8.302, 11.771], [3.75, 8.679, 13.892], [3.587, 7.402, 15.24], [10.037, 3.713, 15.027]]}, "structure_after_r2SCAN": {"cell_angstrom": [10.5, 10.5, 29.0], "elements": "Si O O O O O O O O O Si Si O Si O O O O O Si O O Si Si Si O O Si O O O O O Si Si Si Si O O O Si O Si O O Si O Si O O O O O O O Si Si O O Si O Si Si O O Si O O O O O Si Hf Hf O Hf Hf O O O Hf O Hf O O O O O O O O O O O Hf Hf O O O O O O O O O O O Hf O O O Hf O Hf Hf O Hf O O Hf O Hf Hf O O Hf O O Hf O O Hf Hf O Hf O O O Hf O Hf O O Hf Ti C O O O O O Ti Ti O O O O Ti O C O O O Ti O Ti O O", "tags": "010010000000111110100001100110100011110101010110101010110010011000011110111212122212222222211122112221121221121212111212122211122111212111121221111111111111111111111111", "positions_angstrom": [[1.001, 0.464, 6.271], [0.722, 9.45, 10.223], [0.733, 9.462, 5.644], [10.414, 1.648, 5.93], [2.183, 9.372, 12.574], [9.079, 9.995, 8.608], [3.467, 5.588, 7.483], [7.79, 6.24, 5.283], [2.524, 7.428, 5.658], [0.857, 7.606, 7.596], [3.625, 1.691, 6.735], [9.263, 5.832, 5.866], [6.605, 1.77, 12.512], [4.494, 8.336, 10.586], [8.854, 3.082, 12.052], [9.399, 5.636, 12.02], [6.85, 4.735, 12.144], [1.061, 4.887, 7.833], [7.15, 9.36, 13.048], [0.24, 6.236, 8.226], [2.949, 3.075, 7.221], [9.174, 3.035, 7.963], [0.988, 7.881, 5.994], [8.337, 4.549, 11.532], [1.062, 1.934, 11.19], [4.939, 6.402, 5.335], [7.831, 2.153, 5.905], [9.128, 9.559, 16.135], [10.355, 6.534, 9.754], [4.55, 7.909, 7.415], [4.933, 2.074, 9.91], [6.599, 3.22, 7.963], [0.977, 0.293, 7.877], [2.572, 4.368, 8.096], [7.983, 1.796, 11.568], [0.054, 10.514, 9.177], [10.1, 6.891, 11.311], [7.338, 9.086, 10.437], [10.41, 6.859, 5.273], [4.588, 8.106, 12.202], [3.802, 6.824, 6.45], [7.703, 2.161, 10.026], [9.294, 2.764, 6.339], [8.175, 4.654, 9.896], [5.089, 1.95, 6.067], [8.126, 9.336, 11.813], [3.036, 4.06, 9.608], [7.906, 3.385, 8.94], [0.925, 1.196, 12.665], [3.947, 0.714, 7.968], [4.663, 9.918, 10.238], [9.305, 6.053, 7.49], [0.032, 1.409, 10.047], [6.349, 5.993, 7.445], [8.731, 0.372, 11.738], [3.648, 2.852, 10.517], [7.565, 9.588, 8.939], [6.233, 4.165, 5.508], [1.068, 7.266, 11.83], [6.339, 5.727, 5.838], [6.504, 0.295, 8.713], [4.997, 0.61, 9.197], [1.731, 8.603, 11.183], [2.498, 0.951, 5.823], [7.126, 8.416, 7.92], [6.422, 2.822, 6.376], [9.533, 4.225, 5.613], [4.594, 5.192, 16.802], [5.449, 7.33, 9.724], [2.553, 1.655, 10.617], [2.927, 8.076, 10.241], [5.906, 7.376, 8.15], [2.22, 1.849, 18.596], [9.136, 3.653, 18.997], [9.346, 8.531, 17.372], [9.189, 6.889, 22.794], [5.659, 5.018, 18.635], [2.185, 8.143, 21.209], [3.88, 9.025, 19.645], [2.188, 0.169, 21.404], [3.938, 9.556, 21.693], [5.688, 8.144, 21.211], [1.148, 3.115, 13.751], [0.441, 5.74, 23.217], [3.938, 2.933, 23.164], [9.188, 5.417, 21.408], [0.438, 8.179, 23.166], [5.686, 2.893, 21.208], [7.434, 2.932, 23.164], [7.437, 8.182, 23.169], [3.939, 0.492, 23.218], [5.25, 1.38, 15.446], [6.041, 6.91, 18.364], [5.536, 3.117, 17.786], [3.938, 4.304, 21.693], [0.438, 9.554, 21.696], [5.567, 0.185, 18.078], [10.809, 9.463, 19.594], [0.439, 2.931, 23.162], [7.437, 0.492, 23.222], [2.188, 2.894, 21.208], [3.17, 1.668, 16.831], [6.201, 6.902, 15.392], [3.939, 5.742, 23.22], [2.28, 10.072, 17.943], [9.187, 8.144, 21.211], [5.69, 0.168, 21.404], [2.082, 5.348, 18.972], [2.793, 3.453, 14.722], [5.687, 5.418, 21.405], [3.962, 4.875, 19.626], [7.438, 9.554, 21.698], [3.853, 1.63, 19.607], [2.19, 6.889, 22.791], [4.283, 3.226, 15.983], [8.914, 5.727, 18.594], [6.709, 0.29, 14.377], [9.187, 0.168, 21.409], [2.252, 3.75, 17.864], [5.689, 1.639, 22.792], [7.881, 1.615, 19.244], [9.188, 1.64, 22.793], [5.687, 6.889, 22.794], [7.436, 5.743, 23.218], [4.943, 9.609, 14.528], [5.732, 8.791, 18.888], [0.714, 1.468, 15.093], [0.439, 0.492, 23.218], [2.189, 1.641, 22.791], [10.661, 1.772, 18.998], [8.948, 3.224, 17.135], [5.812, 1.817, 19.222], [7.436, 4.305, 21.693], [0.44, 4.395, 19.645], [0.439, 4.305, 21.692], [8.172, 1.6, 14.706], [7.674, 9.274, 19.505], [2.882, 7.043, 17.896], [9.329, 0.316, 18.891], [2.191, 5.419, 21.401], [9.398, 7.489, 19.085], [3.934, 8.183, 23.163], [9.187, 2.893, 21.209], [4.087, -0.039, 16.37], [2.12, 8.639, 19.008], [7.229, 6.855, 14.84], [2.545, 9.914, 15.022], [4.769, 8.627, 17.02], [7.209, 4.145, 19.605], [0.832, 7.053, 19.127], [5.555, 3.833, 14.495], [5.718, 3.482, 12.817], [4.167, 6.974, 16.528], [8.258, 6.778, 14.309], [10.164, 9.431, 14.862], [1.244, 5.598, 13.912], [7.584, 9.58, 15.705], [1.043, 10.424, 14.163], [0.595, 6.296, 16.026], [0.901, 5.932, 14.973], [4.106, 3.442, 11.955], [1.046, 3.451, 11.73], [9.444, 0.5, 16.881], [9.466, 2.287, 15.692], [9.254, 8.196, 11.767], [3.68, 8.656, 13.706], [3.433, 7.262, 14.901], [10.061, 3.696, 14.698]]}, "run_times": ["melt and quench of 2 cells with the learned potential PET-MAD, 64 runs (168 atoms): 2,254 to 6,858 s each on 4 vCPUs (AMD EPYC, Intel Xeon).", "r²SCAN relaxation, 124 runs (168 atoms): 97 to 1,110 s each on 16 vCPUs (AMD EPYC, Intel Xeon).", "HSE06 single point, 4 runs (168 atoms): 434 to 783 s each on 16 vCPUs (AMD EPYC, Intel Xeon)."]}